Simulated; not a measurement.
{"material": "amorphous Ta₇₁Zr₂₉ oxide", "nominal_atomic_percent": {"O": 70.19, "Ta": 21.16, "Zr": 8.64}, "how_its_cells_were_made": "The learned potential PET-MAD-S 1.6 cooled 6 melts of about 104 atoms (starting temperature 4200 to 4500 K) at 92 to 99 K/ps, with its pressure corrected to DFT's, to 45% of their starting temperature, and then to 300 K in a few ps. VASP, in r²SCAN+rVV10 without spin, then relaxed each glass's atoms and volume at 0 K. Springs kept the hot anions from pairing. So fast a quench leaves more disorder than a real glass has, and the composition may really crystallise or unmix.", "cell": "Number 5 of 6. One cell's values scatter about the glass's.", "atoms_in_the_cell": {"O": 73, "Ta": 22, "Zr": 9}, "structure": {"method": "A learned potential's quench, last relaxed in r²SCAN+rVV10 by our DFT code.", "cubic_cell_side_angstrom": 11.363, "positions_angstrom": {"O": [[1.38, 6.91, 4.6], [5.66, 1.58, 3.14], [2.18, 7.31, 1.53], [11.11, 8.73, 4.84], [0.15, 9.83, 2.01], [1.07, 1.01, 0.33], [10.89, 6.48, 2.43], [5.05, 9.34, 2.44], [10.52, 3.53, 3.65], [6.83, 0.21, 0.67], [9.77, 5.59, 5.21], [3.8, 6.64, 3.83], [3.27, 3.3, 10.98], [7.41, 11.19, 3.43], [5.72, 0.26, 8.11], [0.67, 3.44, 10.4], [7.2, 2.98, 1.39], [1.63, 8.17, 9.55], [8.1, 9.18, 1.36], [11.29, 0.83, 9.3], [7.98, 3.77, 6.51], [7.86, 10.39, 9.74], [10.08, 10.97, 11.14], [10.57, 8.03, 11.11], [0.7, 5.01, 6.65], [9.75, 0.42, 7.36], [8.6, 4.71, 2.83], [4.34, 8.29, 0.3], [6.88, 8.06, 10.78], [0.78, 4.03, 1.64], [4.38, 2.88, 8.0], [9.41, 1.1, 1.76], [9.78, 4.33, 0.29], [11.22, 5.82, 9.35], [5.16, 10.42, 10.48], [7.31, 7.09, 4.81], [6.88, 7.49, 7.78], [10.59, 0.08, 4.88], [2.42, 10.75, 9.66], [2.67, 8.82, 3.39], [0.79, 10.45, 7.16], [5.05, 8.0, 5.47], [10.3, 9.46, 8.79], [9.98, 2.6, 5.8], [5.73, 6.68, 2.45], [3.69, 3.46, 4.72], [2.68, 7.3, 6.89], [8.29, 6.34, 1.03], [4.37, 9.43, 8.04], [7.96, 2.23, 4.02], [5.5, 5.1, 8.46], [6.19, 10.38, 5.69], [7.77, 4.48, 9.47], [7.5, 1.27, 6.41], [4.48, 7.22, 9.21], [3.1, 0.5, 7.25], [4.82, 4.27, 2.14], [8.87, 6.71, 9.71], [2.75, 4.94, 8.57], [4.72, 5.57, 6.07], [4.8, 1.11, 5.55], [3.21, 9.83, 5.62], [1.5, 1.99, 5.3], [8.83, 9.42, 6.3], [8.28, 1.44, 9.14], [0.4, 1.25, 2.77], [6.66, 4.58, 4.26], [10.99, 7.55, 7.31], [5.9, 5.18, 11.1], [2.84, 2.21, 2.07], [10.09, 3.56, 8.45], [1.65, 2.3, 7.91], [5.89, 2.08, 10.33]], "Ta": [[9.59, 11.15, 9.3], [7.58, 1.29, 2.05], [10.4, 4.75, 2.07], [3.14, 8.0, 5.18], [6.44, 0.37, 9.78], [11.29, 1.83, 4.48], [1.7, 2.81, 0.51], [5.69, 6.17, 4.48], [3.94, 7.79, 2.16], [11.32, 6.46, 5.82], [1.47, 0.33, 8.4], [11.07, 0.13, 1.32], [8.66, 3.94, 4.72], [3.96, 6.09, 7.77], [4.52, 10.71, 6.73], [8.83, 2.21, 7.38], [6.61, 0.8, 4.82], [8.67, 7.89, 0.17], [10.58, 10.01, 6.09], [4.23, 2.84, 3.08], [11.24, 7.79, 9.32], [9.51, 4.8, 9.85]], "Zr": [[4.87, 3.65, 9.82], [0.89, 4.04, 8.51], [3.35, 2.4, 6.46], [3.61, 9.02, 9.86], [6.71, 4.97, 1.57], [6.7, 6.41, 9.46], [6.14, 9.56, 0.8], [0.81, 8.06, 2.8], [7.07, 8.5, 6.16]]}}, "density": {"method": "The volume that VASP's r²SCAN+rVV10 gave after the learned potential's quench.", "known_error": "It was 4% from the measured density (root mean square) in 45 oxide glasses and dense films.", "g_per_cm3": 6.76}, "thermal_conductivity": {"method": "Calculated by the harmonic theory of Allen and Feldman, in r²SCAN+rVV10 without spin, by our plane-wave PAW DFT code. That relaxed the cell's atoms again at its volume, to 0.003 eV/Å, and found its force constants by perturbation theory, at 500 eV and Γ. They were interpolated to 4×4×4 wavevectors, with the long-ranged forces of the Born charges. A mode's diffusivity sums its couplings to the others by the heat flux, and we gave that sum's delta function a Gaussian's standard deviation of 1 meV, which is four spacings of the lower half of the modes. The modes have Bose–Einstein statistics, and the structure is frozen at every temperature. Anharmonicity, the long free paths of sound waves, any electrons' heat and a film's interfaces are left out.", "known_error": "It usually reads low, and it failed its check on films. For about 55 bulk oxide glasses at room temperature, it gave a median 0.8 of the measured value, and 0.65 to 1.1 for eight in ten. About a quarter of those were measured as diffusivities, which we multiplied by our own heat capacities. For 19 oxide and nitride films the median was 0.8 too, but that range was 0.5 to 1.6, and it predicted the changes between one laboratory's films no better than assuming none. In–Zn and In–Ga–Zn oxides read 0.45 to 0.75, and no oxide of Hf or Zr could be checked. Other temperatures are nearly unchecked, and the cold values can be much lower still, as Si₃N₄'s was at 100 K.", "cautions": ["Some of these results are doubtful; see the notes after them."], "at_300_k_w_per_m_k": 0.726, "along_x_y_and_z_at_300_k_w_per_m_k": [0.731, 0.696, 0.751], "by_temperature_w_per_m_k": {"100 K": 0.384, "150 K": 0.514, "200 K": 0.607, "250 K": 0.675, "300 K": 0.726, "400 K": 0.793, "500 K": 0.832, "600 K": 0.856}, "notes_on_the_results": {"cautions": ["In this cell, some interpolated modes away from Γ are imaginary, and are left out."]}}, "dielectric_response": {"method": "Perturbation theory in r²SCAN+rVV10 by our DFT code, on a shifted 2×2×2 mesh, with the ions' part from the harmonic modes at Γ. One soft mode can dominate that part in a cell.", "known_error": "These weren't themselves checked against measurements. In 356 oxide cells both constants were a median 2% above those of a method in VASP, whose static constant erred by about 25% against measured oxides. That one was 1.6 to 1.8 times too high for five of nine films with much La or Zr, and only 0.4 to 0.6 of the four highest measured constants, those of Nb₂O₅, SrTa₂O₆, LaLuO₃ and a bismuth borate.", "electronic_dielectric_constant": 4.2, "static_dielectric_constant": 18.6, "mean_born_charges_e": {"O": -2.46, "Ta": 5.87, "Zr": 5.57}}, "run_times": ["r²SCAN+rVV10 relaxation, perturbation theory with a field and Allen–Feldman sums in our DFT code (104 atoms): 771 s on 16 vCPUs (AMD EPYC)."]}